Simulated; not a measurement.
{"material": "amorphous SiO₂/largely crystalline HfO₂ with an oxide layer of 75% Gd and 25% Be", "family": "dipole layers between amorphous silica and largely crystalline hafnia", "design": {"dopant": "Be", "codopant": "Gd", "share": 75}, "added_cations_1e14_per_cm2": {"Be": 1.81, "Gd": 5.44}, "method": "Learned potentials made this structure. NEP89 quenched the two films, and PET-MAD relaxed them, and then, with every mass set to 25 u, melted the middle of the stack at 5000 K, held it at 3200 K for 4.5 ps, cooled it to 1400 K in 9 ps and then to 100 K, and relaxed it. r²SCAN in VASP at 420 eV (PAW, Γ point, dipole correction) then relaxed it for up to 12 steps, towards 0.12 eV/Å. Atoms tagged 0 stayed where the potentials put them, and those tagged 2 moved as one body. A threshold shift is the vacuum step of a blank, which is the same stack with a layer of HfO₂, less this stack's. The learned potential is poor for open 4f shells, so it melted Y in place of Gd, and only the DFT relaxation tells the two apart. There Gd is trivalent, with its 4f electrons held in the core, so their levels are left out of the gap. Our DFT code has no PAW file of Eu, Gd or Yb with 4f in the core, so VASP calculated these cells. The undoped ones are our DFT code's.", "check_against_measurements": "This method missed its check: for six elements, differences between mean shifts were 0.32 V off, where 0.25 was allowed and predicting no change gives 0.44. That supports a large change's direction, and not its size. The other quantities are unchecked. No measured shift was compared for Be. Measured with Gd alone, in other stacks: about −0.35 V from a cap of unknown dose, though +0.11 V without the gate's silicon overlayer (Caraveo-Frescas et al., Applied Physics Letters, 2012).", "limits": "There is no silicon channel, gate metal or fixed charge, and the layer was put at the interface by hand. The potentials have no explicit long-range electrostatics. PET-MAD's energies favour large dipoles more than r²SCAN's do, so it probably exaggerates differences between layers. The slab's free faces can set its gap. The melt's height is fixed by an assumed volume for each oxide, which the added thickness mostly repeats.", "note": "This is one small glass. Its step scatters from glass to glass by 0.6 to 1.2 V, depending on the layer, so only the mean of many is a prediction. A state's shares are of its weight inside VASP's PAW spheres, and another division would give other shares.", "zero_of_the_shifts": "The blank only adds HfO₂ to HfO₂, which should shift nothing, yet its vacuum step lies 0.26 ± 0.05 V from that of the stack with no layer, for an unknown cause. So the zero of these shifts is unsure by about that much, and those from the blank were mostly more negative than the measured ones.", "threshold_shift_of_all_cells_V": {"mean": -0.339, "standard_error": 0.062, "cells": 125, "mean_from_the_stack_with_no_layer": -0.072}, "r2SCAN": {"vacuum_step_hafnia_less_silica_eV": -1.564, "slab_gap_eV": 3.967, "highest_filled_state_shares": {"Si": 0.01, "O": 0.91, "Hf": 0.05, "Gd": 0.04, "Be": 0.0}, "lowest_empty_state_shares": {"Si": 0.0, "O": 0.14, "Hf": 0.86, "Gd": 0.0, "Be": 0.0}, "threshold_shift_V": 0.159, "largest_force_left_eV_per_angstrom": 0.497, "dopants": {"Be": {"effective_coordination_number": 2.98, "oxygen_bond_angstrom": 1.526, "share_of_its_oxygens_on_Si": 0.0, "share_of_its_oxygens_on_Hf": 0.67}, "Gd": {"effective_coordination_number": 5.0, "oxygen_bond_angstrom": 2.267, "share_of_its_oxygens_on_Si": 0.56, "share_of_its_oxygens_on_Hf": 0.48}}, "Si_O_Si_bridges": 42, "oxygens_on_one_Si": 12, "O_O_bonds": 0}, "structure_from_the_learned_potentials": {"cell_angstrom": [10.5, 10.5, 28.0], "elements": "Si O Si O O Si Si O Si O O O O Si O Si O O O O Si O Si O O Si Si Si O O O O Si O O Si O O O Si O O O Si O Si O O O O O O O Si Si O O O O O O O Si Si Si O Si O O Si O O O Hf O O O Hf Hf O Hf O O O O O O O O O O Hf O O O Hf O O O Hf O O O O O Hf O O O Hf O Hf O Hf Hf O Hf O O O O O Hf Hf O Hf Hf O O O Hf O Hf Hf O O Hf O O O Hf O Hf Hf O O Gd Gd O O Gd O Gd O Be O Be Gd O O Gd O O", "tags": "0000110001101111111110100001111010101101010011010100110011100000000011001221112122121221222111111121221122212212212212111222111122122112212221111111111111111111111", "positions_angstrom": [[4.75, 7.036, 8.46], [2.42, 5.132, 5.715], [0.911, 1.338, 5.98], [9.968, 1.146, 5.21], [7.252, 3.588, 12.419], [7.364, 5.689, 9.177], [4.015, 5.354, 6.092], [6.361, 6.863, 8.67], [9.177, 10.267, 5.644], [10.044, 8.11, 9.326], [3.475, 4.021, 9.649], [8.077, 5.046, 7.813], [0.956, 0.763, 14.563], [3.922, 2.54, 10.211], [6.547, 4.618, 10.063], [0.862, 7.455, 12.712], [4.781, 1.79, 14.482], [9.992, 7.659, 11.897], [4.404, 1.341, 9.215], [2.055, 8.688, 9.455], [2.032, 4.688, 9.211], [4.184, 5.686, 7.701], [3.02, 8.156, 10.656], [8.884, 2.545, 7.925], [4.571, 6.675, 5.304], [6.017, 2.934, 6.067], [1.333, 4.062, 6.308], [7.336, 0.029, 11.13], [2.19, 7.137, 11.741], [8.004, 9.063, 10.732], [2.579, 2.036, 11.097], [9.097, 10.41, 7.284], [1.484, 3.149, 11.697], [2.568, 8.235, 5.323], [4.577, 4.433, 15.026], [8.727, 3.839, 6.952], [0.728, 10.41, 11.794], [6.898, 0.777, 9.69], [7.56, 3.459, 5.863], [9.059, 7.848, 10.569], [10.188, 4.301, 6.315], [5.078, 2.847, 11.271], [1.618, 2.688, 5.474], [0.97, 7.788, 8.676], [1.531, 6.225, 8.899], [10.127, 0.92, 11.323], [4.386, 8.223, 7.4], [0.04, 2.424, 11.983], [6.209, 0.022, 7.319], [9.896, 0.894, 9.721], [0.701, 8.116, 7.141], [10.209, 9.089, 5.123], [1.176, 4.277, 10.564], [4.689, 2.905, 15.623], [6.171, 10.5, 5.689], [0.667, 1.459, 7.579], [8.596, 0.84, 11.894], [5.134, 5.277, 12.355], [4.106, 7.199, 9.92], [5.818, 1.536, 5.228], [7.659, 10.104, 5.113], [1.819, 3.884, 7.83], [4.148, 8.184, 5.778], [5.887, 1.155, 8.429], [1.2, 8.951, 5.837], [4.926, 4.071, 5.675], [9.696, 1.158, 8.169], [5.078, 9.391, 5.188], [8.379, 6.422, 10.213], [6.032, 4.152, 11.569], [1.77, 10.483, 5.849], [5.759, 2.565, 7.638], [5.947, 8.061, 14.669], [4.297, 2.53, 22.462], [0.297, 9.534, 20.874], [6.79, 4.503, 19.293], [4.41, 1.089, 18.594], [5.394, 9.781, 18.659], [6.963, 7.78, 21.36], [1.556, 7.845, 19.199], [4.3, 6.029, 22.461], [3.154, 0.781, 22.884], [8.187, 2.573, 17.944], [5.596, 7.779, 22.832], [3.286, 2.669, 16.503], [0.299, 6.032, 20.874], [5.548, 9.533, 20.876], [9.5, 4.811, 18.62], [0.344, 4.28, 22.829], [8.073, 2.53, 21.071], [8.076, 6.031, 21.069], [2.73, 2.366, 18.488], [6.75, 7.756, 19.261], [0.797, 6.135, 13.656], [4.296, 3.778, 18.879], [4.768, 5.702, 18.887], [5.903, 2.778, 16.698], [9.622, 0.617, 18.666], [8.404, 4.281, 22.882], [0.706, 5.955, 18.702], [5.545, 2.532, 20.875], [3.155, 7.782, 22.883], [3.906, 9.676, 14.483], [9.572, 7.542, 18.801], [0.294, 2.53, 20.871], [9.549, 2.53, 22.458], [3.153, 4.281, 22.887], [3.513, 7.065, 15.173], [5.595, 4.28, 22.831], [9.552, 9.53, 22.462], [6.877, 0.755, 19.218], [9.548, 6.03, 22.459], [0.347, 0.782, 22.831], [7.902, 6.256, 18.492], [1.712, 4.281, 21.358], [2.825, 9.532, 21.072], [0.323, 9.526, 15.206], [5.548, 6.03, 20.874], [8.295, 6.734, 16.565], [5.985, 5.945, 17.407], [1.482, 4.061, 19.274], [8.406, 0.783, 22.886], [4.299, 9.531, 22.461], [6.962, 0.781, 21.36], [4.167, 8.379, 17.968], [0.103, 9.311, 18.684], [9.874, 5.837, 15.139], [9.27, 9.469, 16.786], [2.822, 2.532, 21.073], [2.826, 6.03, 21.072], [6.073, 2.62, 18.67], [5.595, 0.782, 22.833], [1.712, 0.78, 21.357], [2.693, 7.564, 16.95], [8.121, 5.093, 14.517], [8.074, 9.531, 21.078], [1.714, 7.781, 21.358], [2.936, 5.958, 18.101], [8.405, 7.778, 22.886], [0.346, 7.782, 22.83], [6.961, 4.281, 21.358], [10.272, 3.868, 14.99], [8.07, 0.675, 17.174], [10.036, 2.702, 18.812], [9.532, 7.979, 14.809], [1.696, 0.834, 19.284], [1.47, 2.686, 15.265], [6.002, 10.415, 14.43], [6.403, 10.076, 16.946], [0.756, 6.332, 16.699], [6.31, 6.021, 15.226], [1.344, 9.163, 16.885], [8.559, 2.913, 13.844], [3.626, 9.325, 11.501], [4.427, 8.279, 14.703], [1.345, 8.686, 13.683], [8.764, 8.125, 16.135], [2.666, 0.056, 12.883], [6.262, 10.448, 12.291], [0.849, 2.482, 17.373], [3.328, 5.484, 13.436], [8.064, 1.152, 15.223], [2.119, 3.623, 13.118]]}, "structure_after_r2SCAN": {"cell_angstrom": [10.5, 10.5, 28.0], "elements": "Si O Si O O Si Si O Si O O O O Si O Si O O O O Si O Si O O Si Si Si O O O O Si O O Si O O O Si O O O Si O Si O O O O O O O Si Si O O O O O O O Si Si Si O Si O O Si O O O Hf O O O Hf Hf O Hf O O O O O O O O O O Hf O O O Hf O O O Hf O O O O O Hf O O O Hf O Hf O Hf Hf O Hf O O O O O Hf Hf O Hf Hf O O O Hf O Hf Hf O O Hf O O O Hf O Hf Hf O O Gd Gd O O Gd O Gd O Be O Be Gd O O Gd O O", "tags": "0000110001101111111110100001111010101101010011010100110011100000000011001221112122121221222111111121221122212212212212111222111122122112212221111111111111111111111", "positions_angstrom": [[4.75, 7.036, 8.46], [2.42, 5.132, 5.715], [0.911, 1.338, 5.98], [9.968, 1.146, 5.21], [7.201, 3.218, 12.264], [7.344, 5.654, 9.16], [4.015, 5.354, 6.092], [6.361, 6.863, 8.67], [9.177, 10.267, 5.644], [10.019, 8.042, 9.277], [3.406, 4.114, 9.713], [8.077, 5.046, 7.813], [0.906, 0.795, 14.338], [3.836, 2.562, 10.161], [6.547, 4.524, 10.004], [0.836, 7.515, 12.632], [4.358, 1.448, 14.109], [9.959, 7.683, 11.821], [4.406, 1.378, 9.201], [2.046, 8.745, 9.396], [1.97, 4.717, 9.183], [4.184, 5.686, 7.701], [3.026, 8.267, 10.603], [8.884, 2.545, 7.925], [4.571, 6.675, 5.304], [6.017, 2.934, 6.067], [1.333, 4.062, 6.308], [7.334, -0.045, 11.05], [2.173, 7.247, 11.654], [7.961, 9.004, 10.594], [2.434, 2.016, 10.865], [9.097, 10.41, 7.284], [1.364, 3.097, 11.5], [2.568, 8.235, 5.323], [4.477, 4.121, 14.586], [8.727, 3.839, 6.952], [0.769, 10.296, 11.702], [6.907, 0.792, 9.672], [7.56, 3.459, 5.863], [9.024, 7.796, 10.506], [10.188, 4.301, 6.315], [4.884, 2.927, 11.314], [1.618, 2.688, 5.474], [0.97, 7.788, 8.676], [1.552, 6.253, 8.878], [10.141, 0.776, 11.272], [4.386, 8.223, 7.4], [-0.029, 2.322, 11.887], [6.209, 0.022, 7.319], [9.874, 0.829, 9.694], [0.701, 8.116, 7.141], [10.209, 9.089, 5.123], [0.989, 4.247, 10.42], [4.547, 2.618, 15.197], [6.171, 10.5, 5.689], [0.667, 1.459, 7.579], [8.622, 0.672, 11.873], [5.421, 5.286, 12.359], [4.096, 7.249, 9.91], [5.818, 1.536, 5.228], [7.659, 10.104, 5.113], [1.819, 3.884, 7.83], [4.148, 8.184, 5.778], [5.887, 1.155, 8.429], [1.2, 8.951, 5.837], [4.926, 4.071, 5.675], [9.696, 1.158, 8.169], [5.078, 9.391, 5.188], [8.352, 6.354, 10.218], [6.075, 4.044, 11.51], [1.77, 10.483, 5.849], [5.759, 2.565, 7.638], [5.912, 7.847, 14.29], [4.249, 2.398, 21.979], [0.248, 9.402, 20.391], [6.806, 4.318, 18.833], [4.382, 0.986, 18.188], [5.266, 9.664, 18.232], [6.914, 7.648, 20.876], [1.496, 7.733, 18.73], [4.251, 5.897, 21.978], [3.105, 0.649, 22.401], [8.126, 2.426, 17.458], [5.548, 7.647, 22.348], [3.269, 2.514, 16.24], [0.25, 5.9, 20.39], [5.499, 9.401, 20.392], [9.486, 4.65, 18.165], [0.296, 4.148, 22.345], [8.024, 2.398, 20.587], [8.027, 5.899, 20.585], [2.678, 2.258, 18.156], [6.668, 7.553, 18.793], [0.787, 6.096, 13.42], [4.298, 3.705, 18.4], [4.674, 5.662, 18.36], [5.886, 2.393, 16.117], [9.594, 0.5, 18.3], [8.355, 4.148, 22.398], [0.676, 5.839, 18.249], [5.496, 2.4, 20.392], [3.107, 7.649, 22.4], [3.828, 9.354, 14.55], [9.518, 7.304, 18.44], [0.245, 2.397, 20.388], [9.5, 2.397, 21.975], [3.104, 4.149, 22.403], [3.473, 6.788, 14.812], [5.546, 4.147, 22.348], [9.503, 9.397, 21.979], [6.815, 0.643, 18.767], [9.5, 5.897, 21.976], [0.298, 0.649, 22.348], [7.856, 6.047, 18.081], [1.664, 4.149, 20.875], [2.777, 9.399, 20.588], [-0.111, 9.676, 14.927], [5.499, 5.898, 20.391], [8.26, 6.485, 16.167], [5.929, 5.718, 16.923], [1.486, 3.984, 18.838], [8.357, 0.65, 22.403], [4.251, 9.399, 21.977], [6.914, 0.648, 20.877], [4.05, 8.287, 17.541], [-0.007, 9.122, 18.274], [9.8, 5.779, 14.773], [9.065, 9.168, 16.667], [2.774, 2.399, 20.59], [2.778, 5.897, 20.588], [6.004, 2.516, 18.17], [5.547, 0.65, 22.35], [1.663, 0.648, 20.873], [2.518, 7.582, 16.463], [8.182, 5.001, 13.938], [8.025, 9.399, 20.594], [1.665, 7.648, 20.874], [2.869, 5.92, 17.577], [8.356, 7.646, 22.402], [0.298, 7.65, 22.346], [6.913, 4.148, 20.874], [10.204, 3.838, 14.866], [8.048, 0.464, 16.947], [9.949, 2.611, 18.383], [9.348, 7.959, 14.497], [1.703, 0.676, 18.859], [1.479, 2.714, 14.973], [5.908, 10.132, 14.282], [6.355, 9.899, 16.581], [0.703, 6.342, 16.298], [6.284, 5.736, 14.672], [1.103, 9.157, 16.493], [8.702, 2.691, 13.6], [3.656, 9.395, 11.479], [4.41, 7.98, 14.487], [1.217, 8.699, 13.683], [8.634, 7.926, 15.841], [2.688, 0.035, 12.998], [6.24, 10.338, 12.178], [0.818, 2.361, 17.052], [3.322, 5.417, 13.055], [8.575, 0.645, 14.974], [2.043, 3.616, 12.865]]}, "run_times": ["melt and quench of 2 cells with the learned potential PET-MAD, 64 runs (163 atoms): 2,070 to 7,181 s each on 4 vCPUs (AMD EPYC, Intel Xeon).", "r²SCAN relaxation in VASP, 127 runs (163 atoms): 736 to 7,932 s each on 16 vCPUs (AMD EPYC, Intel Xeon).", "HSE06 single point in VASP, 4 runs (163 atoms): 1,262 to 3,246 s each on 16 vCPUs (AMD EPYC)."]}